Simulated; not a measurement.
{"formula": "CsAg2CeF8", "space_group": "I422", "property": "Bader charges", "method": {"name": "r²SCAN, with Bader's analysis of the density", "program": "our DFT code", "known_error": "In our tests on over 100 crystals, our DFT code's and VASP's mean charges of an element differed by 0.01 e in the median, and by about 0.3 e at most, in perchlorates, where our DFT code's match a calculation with all the electrons."}, "notes": ["A Bader charge is not an oxidation state: in a salt it's usually smaller, and in an alloy it also counts how the atoms share the space.", "Our own script averages the atoms' charges, and gives any maximum of the density on a bond between two like atoms of a non-metal or metalloid to those atoms.", "Electrons between the atoms, as in an electride, count as an atom's unless the density has a maximum there.", "The remaining notes are on the crystal's structure and ground state.", "r²SCAN leaves the 4f electron of trivalent Ce at the Fermi level, which can make an insulator a metal. A partly filled 4f shell has several states in r²SCAN, and a calculation can end in one that is up to 0.1 eV per atom above the lowest.", "Without a U, r²SCAN can turn an insulating oxide or halide with moments into a metal.", "r²SCAN can give a metal moments that are too large, or that the real one lacks, and can choose the wrong order."], "caution": "The crystal's structure or ground state is in some doubt; see the notes after the results.", "structure": {"cell": {"a": 6.237, "c": 10.766}, "sites": [["Cs", "2a", 0, 0, 0], ["Ag", "4d", 0, 0.5, 0.25], ["Ce", "2b", 0, 0, 0.5], ["F", "16k", 0.1345, 0.2739, 0.6167]], "relaxed_in": "r²SCAN", "starting_structure": "a calculated one, made by putting other elements into a structure from the Materials Project or the Crystallography Open Database and relaxing it with the learned potential PET-OMat"}, "values": {"mean_charges_e": {"Cs": 0.94, "Ag": 1.07, "Ce": 2.66, "F": -0.72}, "mean_basin_volumes_Å3": {"Cs": 33.6, "Ag": 19.8, "Ce": 14.7, "F": 14.9}}, "ground_state": {"method": "r²SCAN", "program": "our DFT code", "energy_above_hull_meV_per_atom": 46, "magnetic_order": "ferromagnetic", "kind_of_order_is_decided_in_this_method": false}, "notes_on_the_results": {"notes": ["The remaining notes are on the crystal's structure and ground state.", "The magnetic order is undecided, since the lowest states are too close to rank with confidence.", "The ground state's Fermi level lies about 0.1 eV above a gap of about 0.5 eV, with 1 electron between them for every 12 atoms, and about 0.1 eV below a gap of about 0.7 eV, with 1 hole between them for every 12 atoms."]}, "run_times": {"this_property": ["Our DFT code, r²SCAN single point with Bader charges (12 atoms, 432 k-points, spin-polarised): 46 s on 16 vCPUs (Intel Xeon)."]}}